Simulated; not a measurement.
{"series": "3 layers of WSe₂", "what_changes": "the stacking", "about": "These values are gathered from the members' own records, and the series may have further members that aren't given here. A pair of members is compared in the methods that have both. The methods disagree on it if two put it in opposite orders, each by more than any stated margin, and it's otherwise too close to tell if one is within that margin. Signs are counted likewise. A percentage is null where the mean size is within the margin. Agreement between methods doesn't show that they're right.", "quantities": [{"quantity": "the potential's step, in mV", "methods_and_checks": ["Plane-wave PAW DFT in VASP, for free-standing layers with static nuclei, each in its method's own structure. Any values in HSE06 or the RPA are instead single points on the r²SCAN+rVV10 structures. Each layer's type of structure is assumed, and it may never have been made in that form. A stacking's letters are its planes' sites from the bottom, with capitals for the anions and a space between layers. A step is the electrostatic potential in the vacuum above less that below. r²SCAN+rVV10's steps are 10% off measured ones in bilayers and 20% in thicker stacks, for BN and dichalcogenides. It puts MoS₂'s above those of WS₂, MoSe₂ and WSe₂, where the one study of all four puts it lowest. Binding energies and gaps weren't checked against measurements. "], "members": [{"member": "AbA BaB AbA", "r²SCAN+rVV10": 0.0, "LDA": 0.0, "HSE06-D3(BJ)": 0.0}, {"member": "AbA BcB AbA", "r²SCAN+rVV10": 0.0, "LDA": 0.0, "HSE06-D3(BJ)": 0.0}, {"member": "AbA BcB CaC", "r²SCAN+rVV10": -95.1, "LDA": -132.6, "HSE06-D3(BJ)": -88.9}, {"member": "AbA BcB CbC", "r²SCAN+rVV10": -47.8, "LDA": -65.9, "HSE06-D3(BJ)": -44.8}, {"member": "AbA CaC AbA", "r²SCAN+rVV10": 0.0, "LDA": 0.0, "HSE06-D3(BJ)": 0.0}, {"member": "AbA CaC AcA", "r²SCAN+rVV10": 47.9, "LDA": 65.9, "HSE06-D3(BJ)": 44.7}], "agreement": {"margin": 2.0, "all methods": {"on_each_member's_sign": {"agree": 3, "disagree": 0, "too_close_to_tell": 3}, "on_each_pair's_order": {"agree": 12, "disagree": 0, "too_close_to_tell": 3}}, "LDA against r²SCAN+rVV10": {"on_each_member's_sign": {"agree": 3, "disagree": 0, "too_close_to_tell": 3}, "on_each_pair's_order": {"agree": 12, "disagree": 0, "too_close_to_tell": 3}, "mean_difference": -6.27, "mean_absolute_difference_as_percent_of_the_mean_size": 38.6, "mean_absolute_difference_in_changes_between_members_as_percent_of_their_mean_size": 38.7}, "HSE06-D3(BJ) against r²SCAN+rVV10": {"on_each_member's_sign": {"agree": 3, "disagree": 0, "too_close_to_tell": 3}, "on_each_pair's_order": {"agree": 12, "disagree": 0, "too_close_to_tell": 3}, "mean_difference": 1.0, "mean_absolute_difference_as_percent_of_the_mean_size": 6.5, "mean_absolute_difference_in_changes_between_members_as_percent_of_their_mean_size": 6.5}}}, {"quantity": "the binding energy per interface, in meV/Å²"}, {"quantity": "the gap, in eV", "methods_and_checks": ["Plane-wave PAW DFT in VASP, for free-standing layers with static nuclei, each in its method's own structure. Any values in HSE06 or the RPA are instead single points on the r²SCAN+rVV10 structures. Each layer's type of structure is assumed, and it may never have been made in that form. A stacking's letters are its planes' sites from the bottom, with capitals for the anions and a space between layers. A step is the electrostatic potential in the vacuum above less that below. r²SCAN+rVV10's steps are 10% off measured ones in bilayers and 20% in thicker stacks, for BN and dichalcogenides. It puts MoS₂'s above those of WS₂, MoSe₂ and WSe₂, where the one study of all four puts it lowest. Binding energies and gaps weren't checked against measurements. "], "members": [{"member": "AbA BaB AbA", "r²SCAN+rVV10": 1.335, "LDA": 1.063, "HSE06": 1.732}, {"member": "AbA BcB AbA", "r²SCAN+rVV10": 1.374, "LDA": 1.102, "HSE06": 1.774}, {"member": "AbA BcB CaC", "r²SCAN+rVV10": 1.37, "LDA": 1.095, "HSE06": 1.771}, {"member": "AbA BcB CbC", "r²SCAN+rVV10": 1.354, "LDA": 1.082, "HSE06": 1.752}, {"member": "AbA CaC AbA", "r²SCAN+rVV10": 1.374, "LDA": 1.107, "HSE06": 1.774}, {"member": "AbA CaC AcA", "r²SCAN+rVV10": 1.349, "LDA": 1.078, "HSE06": 1.748}], "agreement": {"margin": 0.01, "all methods": {"on_each_member's_sign": {"agree": 6, "disagree": 0}, "on_each_pair's_order": {"agree": 1, "disagree": 10, "too_close_to_tell": 4}}, "LDA against r²SCAN+rVV10": {"on_each_member's_sign": {"agree": 6, "disagree": 0}, "on_each_pair's_order": {"agree": 11, "disagree": 0, "too_close_to_tell": 4}, "mean_difference": -0.272, "mean_absolute_difference_as_percent_of_the_mean_size": 20.0, "mean_absolute_difference_in_changes_between_members_as_percent_of_their_mean_size": 15.0}, "HSE06 against r²SCAN+rVV10": {"on_each_member's_sign": {"agree": 6, "disagree": 0}, "on_each_pair's_order": {"agree": 11, "disagree": 0, "too_close_to_tell": 4}, "mean_difference": 0.399, "mean_absolute_difference_as_percent_of_the_mean_size": 29.4, "mean_absolute_difference_in_changes_between_members_as_percent_of_their_mean_size": 9.4}}}]}